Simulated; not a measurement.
{"formula": "HfFe3P2", "space_group": "C2/m", "property": "relaxed structure and formation energy", "method": {"name": "r²SCAN", "program": "dft", "known_error": "On magnetic metals in our tests, it missed measured formation enthalpies by 0.08 eV per atom and volumes by 2% on average. Its competing phases and elements may have used any of our builds. Put on one zero, their energies agreed within 0.13 meV per atom in nine of ten, but about one magnetic run in fifty ended in another state."}, "notes": ["A learned potential took the relaxation's first steps, and DFT finished it. No distortion of lower symmetry was looked for, except any that an order of spins or orbitals brings, so the crystal may be unstable against one.", "The values with spin–orbit coupling rest on a further run, with no atom moved and the spins started along c. All the others leave it out.", "The hull is built from a list of measured and predicted phases of these elements, in the same method. Most of those were relaxed by a learned potential and then loosely by DFT, which in a few left the potential's cell as it was.", "In our tests the cohesive energies of 22 transition metals missed by 0.4 eV per atom on average, and a compound carries its elements' errors in proportion.", "The states at the Fermi level are averaged over about 0.1 eV.", "A label such as Hf1 counts that element's sites, in the structure's order.", "The formation energy is relative to hcp Hf, ferromagnetic bcc Fe and black P (measured enthalpies usually start from red P or else from white P, which lies higher).", "Our list of phases has no other structure of this formula, so none was compared.", "r²SCAN puts the magnetic metals Cr, Fe and Co too low in energy beside many of their compounds, so one that has been made can seem unstable, most of all where that element is among its competing phases. In our tests, the formation energies of CoSb, Co₂P, Zr₂Co, HfCo₂, FeGe, FeSi and Cr₃Si lay about 0.1 to 0.2 eV per atom above measured ones, but those of Pt's alloys with Cr or Fe (CrPt₃, FePt, FePt₃ and Fe₃Pt) lay about as far below.", "In square sheets of Fe in tetrahedra, r²SCAN gives moments that are too large, and often a gap. Real crystals with such sheets are mostly metals, with smaller moments or, as in FeSe and LiFeAs, no magnetic order.", "r²SCAN can give a metal moments that are too large, or that the real one lacks, and can choose the wrong order."], "caution": "Some of these results are doubtful; see the notes after them.", "structure": {"cell": {"a": 14.591, "b": 3.657, "c": 8.773, "beta": 105.73}, "sites": [["Hf", "2a", 0, 0, 0], ["Hf", "4i", 0.1597, 0, 0.7043], ["Fe", "2d", 0, 0.5, 0.5], ["Fe", "4i", 0.0393, 0, 0.3529], ["Fe", "4i", 0.2119, 0, 0.3918], ["Fe", "4i", 0.3201, 0, 0.0257], ["Fe", "4i", 0.3815, 0, 0.796], ["P", "4i", 0.1991, 0, 0.1354], ["P", "4i", 0.3534, 0, 0.5358], ["P", "4i", 0.458, 0, 0.2066]], "relaxed_in": "r²SCAN", "before_relaxation": {"source": "a calculated one from the Alexandria database", "space_group": "C2/m", "cell": {"a": 14.56, "b": 3.575, "c": 8.932, "beta": 107.22}, "sites": [["Hf", "2a", 0, 0, 0], ["Hf", "4i", 0.1592, 0, 0.6961], ["Fe", "2d", 0, 0.5, 0.5], ["Fe", "4i", 0.0419, 0, 0.3342], ["Fe", "4i", 0.216, 0, 0.3901], ["Fe", "4i", 0.3214, 0, 0.0337], ["Fe", "4i", 0.3789, 0, 0.7982], ["P", "4i", 0.1982, 0, 0.1344], ["P", "4i", 0.359, 0, 0.545], ["P", "4i", 0.461, 0, 0.2148]]}}, "values": {"formation_energy_eV_per_atom": -0.636, "energy_above_hull_meV_per_atom": 37, "cohesive_energy_eV_per_atom": 5.16, "band_gap_eV": 0.0, "states_at_fermi_level_per_eV_per_atom": 0.37, "unenhanced_sommerfeld_coefficient_mJ_per_K2_per_mol_of_atoms": 0.88, "density_g_per_cm3": 9.02, "volume_Å3_per_atom": 12.52, "magnetic_order": "ferrimagnetic", "kind_of_order_is_decided_in_this_method": false, "net_moment_μB_per_formula_unit": 0.38, "formation_energy_with_spin_orbit_eV_per_atom": -0.635, "band_gap_with_spin_orbit_eV": 0.0, "states_at_fermi_level_with_spin_orbit_per_eV_per_atom": 0.37, "dimensions_of_bonding": 3, "is_polar": false, "nearest_neighbours_Å": {"Fe–P": 2.11, "Hf–P": 2.76}, "neighbours": {"Hf1": "6 P (4 at 2.76 and 2 at 2.82 Å) and 10 Fe (4 at 2.80, 2 at 2.99 and 4 at 3.26 Å) [HfP₆ octahedron, angles 83 to 97°]", "Hf2": "6 P (4 at 2.76 and 2 at 2.83 Å) and 11 Fe at 2.81 to 3.14 Å [HfP₆ trigonal prism; 1 more P at 3.53 Å]", "Fe1": "4 P (2 at 2.24 and 2 at 2.48 Å), 4 Fe at 2.40 Å and 4 Hf at 3.12 Å", "Fe2": "4 P (2 at 2.36 and 2 at 2.43 Å), 5 Fe (2 at 2.40, 1 at 2.45 and 2 at 2.68 Å) and 3 Hf (1 at 2.81, 1 at 2.99 and 1 at 3.11 Å) [1 more Fe at 3.10 Å]", "Fe3": "4 P (1 at 2.11, 1 at 2.21 and 2 at 2.23 Å), 5 Fe (1 at 2.45, 2 at 2.59 and 2 at 2.65 Å) and 3 Hf (2 at 2.90 and 1 at 3.04 Å) [FeP₄ tetrahedron, angles 105 to 114°]", "Fe4": "4 P (1 at 2.20, 1 at 2.23 and 2 at 2.28 Å), 3 Fe (1 at 2.42 and 2 at 2.69 Å) and 5 Hf (2 at 2.94, 1 at 3.14 and 2 at 3.26 Å) [FeP₄ tetrahedron]", "Fe5": "4 P (1 at 2.21, 2 at 2.34 and 1 at 2.35 Å), 5 Fe (1 at 2.42, 2 at 2.59 and 2 at 2.68 Å) and 3 Hf (2 at 2.80 and 1 at 3.12 Å)", "P1": "6 Fe at 2.21 to 2.34 Å and 3 Hf (1 at 2.82 and 2 at 2.83 Å)", "P2": "7 Fe at 2.11 to 2.43 Å and 2 Hf at 2.76 Å", "P3": "5 Fe at 2.20 to 2.48 Å and 4 Hf at 2.76 Å"}, "shortest_distances_of_other_pairs_Å": {"Hf–Hf": 3.66}, "lowest_mixture_of_other_formulas": [{"formula": "HfFe5P3", "space_group": "P2_1/m", "share_of_atoms": 0.75, "formation_energy_eV_per_atom": -0.572, "structure_is_by_analogy": true}, {"formula": "HfFeP", "space_group": "P-62m", "share_of_atoms": 0.25, "formation_energy_eV_per_atom": -0.975, "structure_is_by_analogy": true}], "energy_above_that_mixture_meV_per_atom": 37}, "notes_on_the_results": {"notes": ["Through its 6 P, Hf1 shares edges with 4 Hf and 10 Fe, and corners with 8 Hf (Hf–P–Hf 137 to 153°) and 12 Fe. Through its 6 P, Hf2 shares faces with 2 Hf, edges with 1 Hf and 11 Fe, and corners with 4 Hf (Hf–P–Hf 137 to 153°) and 14 Fe. Through its 4 P, each Fe shares edges with 3 to 5 Hf and 3 to 7 Fe, and corners with 3 to 6 Hf and 6 to 13 Fe (Fe–P–Fe 103 to 143°).", "The magnetic order is undecided, since the lowest states are too close to rank with confidence."]}, "run_times": {"relaxation_and_ground_state": ["The learned potential PET-OMat, first guess at the structure, which DFT may not use (18 atoms): 15 s on 4 vCPUs (AMD EPYC).", "r²SCAN single point (18 atoms, 60 k-points, spin-polarised): 5.1 min on 4 vCPUs (Intel Xeon).", "r²SCAN relaxation, 9 runs: from 19 s (18 atoms, 200 k-points, 7 steps) to 2.9 min (18 atoms, 200 k-points, spin-polarised, 7 steps) on 16 vCPUs, summing to 11 min.", "r²SCAN single point, 70 runs: from 8 s (18 atoms, 144 k-points, spin-polarised, light settings) to 3.4 min (36 atoms, 216 k-points, spin-polarised) on 16 vCPUs, summing to 51 min.", "r²SCAN single point with band energies (18 atoms, 432 k-points, bands at 282 k-points, spin-polarised): 2.7 min on 16 vCPUs (Intel Xeon).", "r²SCAN single point with density of states (18 atoms, 96 k-points, 768-point k-mesh for the density of states, spin-polarised): 21 s on 16 vCPUs (AMD EPYC).", "r²SCAN+SOC single point with density of states (18 atoms, 96 k-points, 768-point k-mesh for the density of states): 3.1 min on 16 vCPUs (Intel Xeon).", "Together these used 18 vCPU-hours."]}}